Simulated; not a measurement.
{"formula": "CaAg2GaAl", "space_group": "Imm2", "property": "optical response and colour of a metal", "method": {"name": "r²SCAN", "program": "dft", "known_error": "In our tests on 21 metals, its reflectance near 633 nm missed the measured one by 4 percentage points in the median, but by 19 to 28 in copper, TiN and AuAl₂, and in an earlier test by 38 in VN."}, "notes": ["The spectrum is that of independent particles, without local fields or spin–orbit coupling. The free electrons' damping isn't calculated, but taken as 0.1 eV. The transitions between bands are smeared by 0.1 eV, and their lifetimes, which would smooth peaks and dips, are left out.", "A reflectance is a flat surface's at normal incidence, and the colour is that of its mirror reflection in daylight. They and ε are means over polarisations. The film is free-standing and has that mean ε, and the sunlight is AM1.5G. The sphere is far smaller than the wavelength, and a value for a range is a mean over photon energy. The dip is the lowest clear local minimum from 390 to 750 nm, and its place is only rough.", "r²SCAN puts the filled d bands of Ag too high, so any transitions from them begin too low, in a true metal by some tenths of an eV.", "The lowest plasmon is taken as the first energy at which ε₁ rises through zero with an ε₂ under 2, or under 5 if that zero is sharp. The strongest peak of energy loss can lie far higher. Over 8 eV ε₁ often grazes zero, so the plasmon can be many eV wide, and another zero could have counted. Its energy hasn't been tested against measurement."], "values": {"unscreened_plasma_energy_of_free_electrons_eV": 6.09, "least_unscreened_plasma_energy_over_polarisations_eV": 5.76, "polarisation_of_plasmon_and_onset": "none, as they are those of the mean ε", "lowest_plasmon_eV": 11.35, "interband_onset_eV": null, "reflectance_percent": {"450 nm": 59, "550 nm": 68, "633 nm": 62, "650 nm": 63}, "permittivity_at_633_nm": {"ε1": -8.2, "ε2": 16}, "dip_in_reflectance": {"wavelength_nm": 620, "reflectance_percent": 62}, "interband_ε2": {"0.5 eV": 30, "0.75 eV": 33, "1 eV": 21, "1.25 eV": 15, "1.5 eV": 20, "2 eV": 16, "3 eV": 6.8, "5 eV": 5.2}, "plasmonic_quality_−ε1/ε2_at_633_nm": 0.5, "colour_CIELAB": {"L*": 85, "a*": -5, "b*": 6, "C*": 8}, "sunlight_absorbed_by_an_opaque_piece_percent": 32, "daylight_through_a_10_nm_film_percent": 29, "width_of_hyperbolic_range_eV": 0.0, "absorption_of_a_small_sphere_in_water_um2_per_um3": {"400 to 700 nm": 25, "700 to 1350 nm": 5.5}, "mean_interband_ε2_from_800_to_2500_nm": 23}, "structure": {"cell": {"a": 4.193, "b": 4.325, "c": 11.414}, "sites": [["Ca", "2a", 0, 0, 0], ["Ag", "2a", 0, 0, 0.3872], ["Ag", "2b", 0, 0.5, 0.731], ["Ga", "2a", 0, 0, 0.6089], ["Al", "2b", 0, 0.5, 0.2474]], "relaxed_in": "r²SCAN", "starting_structure": "a calculated one from the Alexandria database"}, "ground_state": {"method": "r²SCAN", "program": "dft", "energy_above_hull_meV_per_atom": 76, "magnetic_order": "none"}, "notes_on_the_results": {"notes": ["The free electrons' plasma energy is 6.09 eV (5.8 along a, 6.2 along b and 6.3 along c). With the transitions between bands, the lowest plasmon lies at 11.35 eV, where the mean ε₁ rises through zero and ε₂, with the free electrons' part, is 0.88.", "Up to 8 eV, the mean ε₂ of the transitions between bands has local peaks of 21 at 1.6 eV and 8.6 at 3.7 eV. It is already over 1 at 0.3 eV, the lowest energy that is looked at, so no onset is given. A clear window, in which it stays under 1 just above the plasmon, is looked for only where the plasmon lies under 5 eV.", "At 633 nm, by axis, ε is −5.0 + 15i along a, −8.2 + 17i along b and −11 + 17i along c. Depending on the polarisation, it reflects 57% along a, 62% along b and 67% along c, a contrast of 10 points.", "Between 0.5 and 5 eV, a small sphere of it in water absorbs with its most prominent peak at 3.27 eV, where its cross-section for each volume is 52 μm² per μm³ and ε is −2.9 + 6.2i for the polarisation that absorbs most. By 5 eV that cross-section has risen further, to 101. The sphere's plasmon needs ε₁ near −3.5 and a small ε₂.", "From 3.43 eV to 3.60 eV, ε₁ is negative for one polarisation and positive for another. But to count as hyperbolic it has to be larger in size than ε₂ in both, and no such range is 0.05 eV wide. Within that stretch it comes nearest at 3.52 eV, where ε is 0.71 + 8.3i along a, −1.8 + 7.6i along b and −2.3 + 7.8i along c."]}, "run_times": {"this_property": ["r²SCAN single point with independent-particle optics (5 atoms, 576 k-points, 70 bands, k·p interpolation between the k-points): 1.7 min on 4 vCPUs (AMD EPYC)."]}}